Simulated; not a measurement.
{"formula": "Sc3Pd5In", "space_group": "P6_3/mcm", "property": "electric field gradients and quadrupole couplings", "method": {"name": "r²SCAN", "program": "our DFT code", "known_error": "In our tests on 74 crystals, 83 quadrupole couplings of various elements lay typically 10% from the measured ones, and within 25% four times in five, though small ones can be far off."}, "notes": ["The gradients are for atoms at rest. Vzz is the tensor's principal value of largest size. A coupling is the size of eQVzz/h, for the isotope's tabulated quadrupole moment Q (Stone, IAEA, INDC(NDS)-0833, 2021). A site's number counts its element's sites in the structure's order.", "Spin–orbit coupling is left out, which can move the gradients at and beside In. In our tests it moved some heavy elements' by next to nothing, and Bi's in Bi₂Se₃ by over half."], "caution": "Some of these results are doubtful; see the notes after them.", "values": {"sites": {"Sc": {"Vzz_1e21_V_per_m2": 1.57, "asymmetry": 0.6, "isotope": "45Sc", "quadrupole_coupling_size_MHz": 8.37, "highest_NQR_line_MHz": 1.73}, "Pd1": {"Vzz_1e21_V_per_m2": -7.18, "asymmetry": 0.0, "isotope": "105Pd", "quadrupole_coupling_size_MHz": 115, "highest_NQR_line_MHz": 34.4}, "Pd2": {"Vzz_1e21_V_per_m2": 2.97, "asymmetry": 0.47, "isotope": "105Pd", "quadrupole_coupling_size_MHz": 47.4, "highest_NQR_line_MHz": 13.7}, "In": {"Vzz_1e21_V_per_m2": -1.16, "asymmetry": 0.0, "Vzz_axis": "along c (towards a neighbouring In)", "isotope": "115In", "quadrupole_coupling_size_MHz": 21.6, "highest_NQR_line_MHz": 3.61}}}, "structure": {"cell": {"a": 7.997, "c": 5.641}, "sites": [["Sc", "6g", 0.3608, 0, 0.25], ["Pd", "4d", "1/3", "2/3", 0], ["Pd", "6g", 0.6844, 0, 0.25], ["In", "2b", 0, 0, 0]], "relaxed_in": "r²SCAN", "starting_structure": "a calculated one from the Alexandria database"}, "ground_state": {"method": "r²SCAN", "program": "our DFT code", "energy_above_hull_meV_per_atom": 60, "magnetic_order": "none"}, "notes_on_the_results": {"notes": ["At In, a coarser mesh of k-points changes the gradient by 12%.", "By Löwdin's projections, In's p orbital along the axis of Vzz holds 0.79 electrons, and the two across it 0.87 each on average. These counts move charge from anions to cations, so they compare only between sites with like neighbours, and to about 0.03 electron. In our tests an imbalance of under 0.2 electron followed the gradient poorly.", "The gradient at Pd1 and Pd2 is what is left of large parts that cancel. In our repeats of gradients over 0.3 × 10²¹ V/m² that passed our other checks, our DFT code's and VASP's sizes differed by over a quarter at 3 of 36 sites of Pd and 12 of 55 of Pt.", "At Sc, Pd1 and Pd2, a coarser mesh of k-points may change the gradient by up to a quarter, or by 0.04 × 10²¹ V/m² where it is small."]}, "run_times": {"this_property": ["Our DFT code, r²SCAN single point with electric field gradients, 2 runs (18 atoms): 13 s (441 k-points) and 19 s (704 k-points) on 16 vCPUs (Intel Xeon).", "Our DFT code, r²SCAN single point (18 atoms, 441 k-points): 20 s on 16 vCPUs (Intel Xeon).", "Together these used 14 vCPU-minutes."]}}